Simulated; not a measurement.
{"series": "Loss of X from Al(OtBu)X2 as a radical, in the gas", "what_changes": "the ligand X", "about": "These values are gathered from the members' own records, and the series may have further members that aren't given here. A pair of members is compared in the methods that have both. The methods disagree on it if two put it in opposite orders, each by more than any stated margin, and it's otherwise too close to tell if one is within that margin. Signs are counted likewise. A percentage is null where the mean size is within the margin. Agreement between methods doesn't show that they're right.", "quantities": [{"quantity": "the reaction's enthalpy at 298 K, in kJ/mol", "methods_and_checks": ["Single points, in Gaussian bases, on PBE0-D3(BJ) structures, with shared vibrational and spin–orbit terms. CCSD(T) is in a triple-zeta basis, with MP2's correction to quadruple zeta. A member may never have been made. The check that follows covers only the members that are marked as within it. On 36 measured main-group bond enthalpies (nearly all to H, halogens or alkyls, and none of them to Ga or In), ωB97M-V is off by a mean of 10 kJ/mol (3.1%), and passes the marks that were set beforehand."], "members": [{"member": "AlH2(OtBu) (X = H)", "ωB97M-V": 359.8, "PBE0-D3(BJ)": 331.4, "r²SCAN-D4": 334.7, "ωB97M(2)": 354.8, "CCSD(T)": 354.8}, {"member": "AlMe2(OtBu) (X = Me)", "ωB97M-V": 357.2, "PBE0-D3(BJ)": 331.4, "r²SCAN-D4": 318.4, "ωB97M(2)": 350.7, "CCSD(T)": 344.7}, {"member": "AlCl2(OtBu) (X = Cl)", "ωB97M-V": 498.5, "PBE0-D3(BJ)": 476.2, "r²SCAN-D4": 481.1, "ωB97M(2)": 486.2, "CCSD(T)": 486.5}], "agreement": {"margin": 4.0, "all methods": {"on_each_member's_sign": {"agree": 3, "disagree": 0}, "on_each_pair's_order": {"agree": 2, "disagree": 0, "too_close_to_tell": 1}}, "PBE0-D3(BJ) against ωB97M-V": {"on_each_member's_sign": {"agree": 3, "disagree": 0}, "on_each_pair's_order": {"agree": 2, "disagree": 0, "too_close_to_tell": 1}, "mean_difference": -25.5, "mean_absolute_difference_as_percent_of_the_mean_size": 6.3, "mean_absolute_difference_in_changes_between_members_as_percent_of_their_mean_size": 4.3}, "r²SCAN-D4 against ωB97M-V": {"on_each_member's_sign": {"agree": 3, "disagree": 0}, "on_each_pair's_order": {"agree": 2, "disagree": 0, "too_close_to_tell": 1}, "mean_difference": -27.1, "mean_absolute_difference_as_percent_of_the_mean_size": 6.7, "mean_absolute_difference_in_changes_between_members_as_percent_of_their_mean_size": 15.1}, "ωB97M(2) against ωB97M-V": {"on_each_member's_sign": {"agree": 3, "disagree": 0}, "on_each_pair's_order": {"agree": 2, "disagree": 0, "too_close_to_tell": 1}, "mean_difference": -7.93, "mean_absolute_difference_as_percent_of_the_mean_size": 2.0, "mean_absolute_difference_in_changes_between_members_as_percent_of_their_mean_size": 5.2}, "CCSD(T) against ωB97M-V": {"on_each_member's_sign": {"agree": 3, "disagree": 0}, "on_each_pair's_order": {"agree": 2, "disagree": 0, "too_close_to_tell": 1}, "mean_difference": -9.83, "mean_absolute_difference_as_percent_of_the_mean_size": 2.4, "mean_absolute_difference_in_changes_between_members_as_percent_of_their_mean_size": 5.3}}}, {"quantity": "the length of the bond that breaks, in Å", "methods_and_checks": ["Relaxed in PBE0-D3(BJ), in the DFT code. On 33 measured gas-phase bond lengths, PBE0-D3(BJ) is off by a mean of 0.009 Å (0.5%), and passes the marks that were set beforehand."], "members": [{"member": "AlH2(OtBu) (X = H)", "PBE0-D3(BJ)": 1.584}, {"member": "AlMe2(OtBu) (X = Me)", "PBE0-D3(BJ)": 1.953}, {"member": "AlCl2(OtBu) (X = Cl)", "PBE0-D3(BJ)": 2.083}]}]}